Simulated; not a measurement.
{"property": "migration barrier of a dopant or an impurity", "host": "Ni", "host_structure": "fcc", "guest": "Cu", "defect": "Cu on a site of Ni, paired with a vacancy of Ni", "definition": "The highest point of the lowest path that was found on which the guest can travel without end in at least one direction, counted from the defect's lowest form (a form is a relaxed local minimum). As for diffusion in equilibrium, the path needn't pass through that form, though a guest that starts there has to get out of it first. Only paths on which the vacancy stays within 3.5 Å of the guest's site count, so the path has any way that the vacancy needs round the guest as well as their exchange. It leaves out the energy to form the vacancy.", "method": "Plane-wave PAW DFT in our DFT code, on the host's r²SCAN lattice, with the supercell fixed and all atoms free. Forms were relaxed from many starts and joined by climbing-image elastic bands, in r²SCAN at 420 eV, in 108 sites with 2×2×2 k-points. In all it took 13 relaxations and 9 bands in r²SCAN. r²SCAN's barrier is from single points on the deciding structures, at 520 eV with 5×5×5 k-points. The moments were free, from one start in which none was reversed. There is no zero-point, thermal, spin–orbit or added dispersion term.", "known_errors": "r²SCAN missed 10 measured activation energies of solutes in Cu and Al by 0.23 eV on average (at worst 0.56 too low). No other host was checked. The search can miss a lower form or path. A second one, with other random starts and twice the effort, moved 3 of 97 barriers by over 0.1 eV. VASP, on the same structures, came within 0.02 eV of 18 r²SCAN barriers of closed-shell defects in hosts with a gap, on average, and 0.11 at worst.", "migration_barrier_eV": {"r2SCAN": 1.23}, "r2SCAN_barrier_is_for_travel": "in all three dimensions", "highest_hop_in_which_the_guest_moves": {"top_over_the_lowest_form_eV": {"r2SCAN": 0.97}, "top_over_its_own_lower_end_in_r2SCAN_as_relaxed_eV": 0.95}, "diffusion_by_thermal_vacancies": {"about": "The activation energy is the formation energy, less the binding (positive if they attract), plus the migration barrier, all in r²SCAN.", "r2SCAN_vacancy_formation_eV": 1.52, "r2SCAN_binding_of_the_lowest_pair_eV": 0.02, "r2SCAN_activation_energy_eV": 2.73}, "directions": {"about": "These are r²SCAN's as relaxed, and those by extent count from form A. Directions and planes are in the conventional cell, and stand for their equivalents, which together may span more dimensions than one path does. All but the lowest had a lighter search, and so are upper bounds.", "r2SCAN_barriers_by_extent_of_travel_eV": {"in all three dimensions": 1.18}}, "path": {"about": "Structures and energies here are r²SCAN's as relaxed, before the final single points, and energies count from form A. A letter stands for all of a form's copies by symmetry, and a hop may be taken either way. Up to five of the lowest forms are listed, with those on the path. Other atoms than those named may lie well off their sites.", "forms": {"A": {"r2SCAN_energy_eV": 0.0, "is": "Cu on a site of Ni, with a site of Ni empty 2.5 Å from its own. Nearest to the guest are 11 Ni at 2.44 to 2.52 Å."}, "B": {"r2SCAN_energy_eV": 0.07, "is": "Cu on a site of Ni, with a site of Ni empty 3.5 Å from its own. Nearest to the guest are 12 Ni at 2.46 to 2.48 Å."}}, "hops": [{"hop": 1, "between": ["A", "B"], "largest_moves": "Ni by 2.4 Å", "r2SCAN_energies_along_it_eV": [0.0, 0.27, 0.94, 1.18, 0.96, 0.33, 0.07], "is_the_highest": true, "its_moments_or_occupations_change_on_the_way": true}, {"hop": 2, "between": ["A", "A"], "largest_moves": "Cu by 2.3 Å", "r2SCAN_energies_along_it_eV": [0.0, 0.22, 0.76, 0.95, 0.72, 0.24, 0.0]}], "a_sequence_of_hops_that_repeats": [1, 1, 2], "at_the_highest_saddle": "Nearest to the guest are 12 Ni at 2.42 to 2.64 Å."}, "r2SCAN_as_relaxed_by_sites_in_the_supercell_eV": {"108": 1.18}, "structures": {"about": "The cells are the host's r²SCAN ones. The atoms are those within 4.5 Å of the guest, in Å from it, as r²SCAN relaxed them. The saddle needn't lie beside the lowest form.", "space_group": "Fm-3m (225)", "conventional_cell_ang": [[3.478, 0.0, 0.0], [0.0, 3.478, 0.0], [0.0, 0.0, 3.478]], "supercell_ang": [[0.0, -10.433, 0.0], [-10.433, 0.0, 0.0], [0.0, 0.0, -10.433]], "lowest_form": ["Cu 0.00 0.00 0.00", "Ni -1.71 -0.03 1.74", "Ni 0.03 1.71 1.74", "Ni -1.71 -0.03 -1.74", "Ni 0.03 1.71 -1.74", "Ni -1.71 -1.77 0.00", "Ni 1.77 1.71 0.00", "Ni 1.78 -0.04 1.74", "Ni 0.04 -1.78 1.74", "Ni 0.04 -1.78 -1.74", "Ni 1.78 -0.04 -1.74", "Ni 1.79 -1.79 0.00", "Ni -3.41 -0.02 0.00", "Ni 0.02 3.41 0.00", "Ni 0.04 -0.04 3.47", "Ni 0.04 -0.04 -3.47", "Ni 0.04 -3.52 0.00", "Ni 3.52 -0.04 0.00", "Ni -3.41 1.70 1.72", "Ni -1.70 3.41 1.72", "Ni -3.41 1.70 -1.72", "Ni -1.70 3.41 -1.72", "Ni -1.70 1.70 3.46", "Ni -1.70 1.70 -3.47", "Ni -3.43 -1.78 1.74", "Ni 1.78 3.43 1.74", "Ni -3.43 -1.78 -1.74", "Ni 1.78 3.43 -1.74", "Ni -1.70 -1.78 3.48", "Ni 1.78 1.70 3.48", "Ni -1.70 -1.78 -3.48", "Ni 1.78 1.70 -3.48", "Ni -1.70 -3.52 1.74", "Ni 3.52 1.70 1.74", "Ni -1.70 -3.52 -1.74", "Ni 3.52 1.70 -1.74", "Ni 1.78 -1.78 3.47", "Ni 1.78 -1.78 -3.48", "Ni 1.78 -3.52 1.74", "Ni 3.52 -1.78 1.74", "Ni 1.78 -3.52 -1.74", "Ni 3.52 -1.78 -1.74"], "highest_saddle": ["Cu 0.00 0.00 0.00", "Ni -1.71 -1.72 0.00", "Ni 0.07 1.69 1.75", "Ni 0.07 1.69 -1.75", "Ni 1.82 1.69 0.00", "Ni -1.64 -0.08 1.88", "Ni -1.64 -0.08 -1.88", "Ni 0.08 -1.79 -1.75", "Ni 0.08 -1.79 1.75", "Ni 1.83 -0.05 1.73", "Ni 1.83 -0.05 -1.73", "Ni 1.82 -1.79 0.00", "Ni -2.50 0.84 0.00", "Ni 0.07 3.39 0.00", "Ni 0.12 -0.06 -3.50", "Ni 0.12 -0.06 3.50", "Ni 0.08 -3.51 0.00", "Ni 3.59 -0.05 0.00", "Ni -1.65 3.39 -1.73", "Ni -1.65 3.39 1.73", "Ni -3.39 -1.77 1.73", "Ni -3.39 -1.77 -1.73", "Ni -1.64 1.70 3.51", "Ni -1.64 1.70 -3.51", "Ni 1.83 3.42 1.73", "Ni 1.83 3.42 -1.73", "Ni -1.65 -3.52 1.72", "Ni -1.65 -3.52 -1.72", "Ni -3.42 1.71 -1.88", "Ni -3.42 1.71 1.88", "Ni 1.83 1.69 -3.46", "Ni 1.83 1.69 3.46", "Ni -1.65 -1.82 -3.50", "Ni -1.65 -1.82 3.50", "Ni 3.58 1.68 1.72", "Ni 3.58 1.68 -1.72", "Ni 1.84 -1.80 -3.47", "Ni 1.84 -1.80 3.47", "Ni 1.83 -3.53 1.73", "Ni 1.83 -3.53 -1.73", "Ni 3.58 -1.79 1.73", "Ni 3.58 -1.79 -1.73"]}, "warnings_in_any_run_including_those_set_aside": {"cutoff_below_recommended": "The cutoff of 420 eV is below the recommended 500 eV.", "neb_electronic_states": "The barrier may be based on energies from two different electronic states."}, "run_times": ["a stretch of the search, which is many r²SCAN relaxations and elastic bands, in our DFT code, 2 runs (107 atoms): 1,793 to 6,117 s each on 32 vCPUs (AMD EPYC).", "r²SCAN single point, at the higher cutoff and on the finer mesh, in our DFT code, 5 runs (107 atoms): 171 to 218 s each on 16 vCPUs (AMD EPYC).", "r²SCAN single point, at the higher cutoff and on the finer mesh, in our DFT code, 10 runs (107 atoms): 985 to 2,336 s each on 32 vCPUs (AMD EPYC, Intel Xeon).", "r²SCAN relaxation and single point of a cell without the pair, in our DFT code, 3 runs (107 to 108 atoms): 285 to 460 s each on 16 vCPUs (AMD EPYC).", "r²SCAN relaxation and single point of a cell without the pair, in our DFT code, 6 runs (107 to 108 atoms): 862 to 2,690 s each on 32 vCPUs (AMD EPYC, Intel Xeon)."]}